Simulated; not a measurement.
{"formula": "Cr4ZnAlC2", "space_group": "P-6m2", "property": "a calculation that gave no result", "of": {"calculation": "magnetocrystalline anisotropy", "settings": {"functional": "r2SCAN", "self-consistent": false}}, "method": {"name": "magnetocrystalline anisotropy, for the crystal as relaxed in r²SCAN", "program": "dft"}, "notes": ["The remaining notes are on the crystal's structure and ground state.", "r²SCAN puts the magnetic metals Cr, Fe and Co too low in energy beside many of their compounds, so one that has been made can seem unstable, most of all where that element is among its competing phases.", "r²SCAN can give a metal moments that are too large, or that the real one lacks, and can choose the wrong order."], "caution": "The crystal's structure or ground state is in some doubt; see the notes after the results.", "structure": {"cell": {"a": 2.849, "c": 12.833}, "sites": [["Cr", "2g", 0, 0, 0.3361], ["Cr", "2h", "1/3", "2/3", 0.1653], ["Zn", "1a", 0, 0, 0], ["Al", "1d", "1/3", "2/3", 0.5], ["C", "2i", "2/3", "1/3", 0.2503]], "relaxed_in": "r²SCAN", "starting_structure": "a calculated one, made by putting other elements into a structure from the Materials Project or the Crystallography Open Database and relaxing it with the learned potential PET-OMat"}, "ground_state": {"method": "r²SCAN", "program": "dft", "energy_above_hull_meV_per_atom": 38, "magnetic_order": "antiferromagnetic"}, "notes_on_the_results": {"notes": ["The anisotropy is not settled, since the spins' response to spin–orbit coupling comes out unstable. An unstable response may be the method's fault, or the calculated collinear order may be no minimum.", "The remaining notes are on the crystal's structure and ground state.", "In its magnetic order, a distortion strains the crystal by up to 0.4% and shifts atoms by up to 0.04 Å, which is averaged out in the structure that is given."]}, "run_times": {"this_calculation": ["r²SCAN single point with force-theorem magnetic anisotropy, stopped by an error, 3 runs (16 atoms, 324 k-points, spin-polarised): 1.7 to 2.5 min each on 16 vCPUs (AMD EPYC), summing to 6.1 min."]}}